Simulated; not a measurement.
{"material": "amorphous Sn₅₁Ga₃₀Hf₁₉ oxide", "family": "amorphous oxide semiconductors", "design": {"base": "Sn", "second": "Hf", "second_percent": 19, "third": "Ga", "third_percent": 30, "fourth": null, "fourth_percent": 0}, "nominal_atomic_percent": {"Ga": 10.53, "Hf": 6.67, "O": 64.91, "Sn": 17.89}, "method": "One cell of this glass, which learned potentials quenched from the melt and DFT then relaxed. One cell's values scatter about the glass's. Springs kept the hot anions from pairing. So fast a quench leaves more disorder than a real glass has, and the composition may really crystallise or unmix. VASP then calculated the cells in r²SCAN+rVV10 at one k-point, without spin. A cell counts as relaxed if no force is over 0.15 eV/Å. A learned potential proposes how the ions follow a strain or a field, and directions in which it slides are pinned. That can leave one cell's modulus a fifth too high. The moduli are Voigt's averages, an upper bound. Neighbours are counted within 1.32 times the cation's usual distance to its three nearest anions, and their means are over the cations. The mean bond length averages each kind of bond's median. The formation energy is from the elements' crystals and molecules, whose runs had their own cutoff and k-meshes, with no correction. The electrons' responses are plain r²SCAN's. ε∞ is from our DFT code, by perturbation theory on a 3×3×3 mesh, with the cells as VASP had relaxed them. The ions' part of κ is VASP's, with Born charges from a finite field at one k-point. The spectrum is VASP's, of independent electrons on a 3×3×3 mesh, with the empty bands raised by HSE06's shift. Tauc's line is fitted where α is 30,000 to 200,000 per cm, and no gap is given where it ends well below the cells' lowest transitions. The index is at 633 nm, from our DFT code's ε∞, with that spectrum's dispersion.", "check_against_measurements": {"summary": "Against measurements on dense films and bulk glasses of oxides and oxynitrides, this method's mean error, and its root-mean-square error in a change, were: density 1% low and 5% (45 cases); Young's modulus 18% low and 21% (29 cases); index 1% high and 3% (34 cases); dielectric constant κ 3% low and 37% (76 cases); Tauc gap 13% low and 23% (31 cases, and 1 with no value). Over amorphous materials of all sorts, they were 1% high and 2% for 50 bond lengths, and 1% high and 13% for 53 coordination numbers. No formation energy or thermal conductivity was compared. Those cases had ε∞ from VASP's finite field at one k-point, so the index and κ with our DFT code's ε∞ haven't been compared with measurements.", "properties": {"density": {"bar": "met", "least_change_taken_as_resolved": "12%"}, "Young's modulus": {"bar": "missed, with an error in a change of 21% (23% among films), against a bar of 11% and 64% for predicting no change", "least_change_taken_as_resolved": "26%"}, "refractive index": {"bar": "missed, with an error in a change of 4.1% among films, against a bar of 3.5% and 19% for predicting no change", "least_change_taken_as_resolved": "7%"}, "dielectric constant κ": {"bar": "missed, with an error in a change of 37% (45% among films), against a bar of 15% and 90% for predicting no change", "least_change_taken_as_resolved": "57%"}, "mean bond length": {"bar": "missed, with an error in a change of 2.7% among films, against a bar of 2% and 22% for predicting no change", "least_change_taken_as_resolved": "4%"}, "mean coordination number": {"bar": "missed, with an error in a change of 13% (15% among films), against a bar of 10% and 69% for predicting no change", "least_change_taken_as_resolved": "17%"}}}, "atoms_in_the_cell": {"Ga": 10, "Hf": 7, "O": 65, "Sn": 18}, "density_g_per_cm3": 6.869, "youngs_modulus_gpa": 131.815, "mean_coordination": 5.657, "mean_bond_length_angstrom": 2.039, "formation_energy_ev_per_atom": -2.204, "static_dielectric_constant": 14.417, "refractive_index": 2.073, "bulk_modulus_gpa": 125.357, "shear_modulus_gpa": 49.751, "electronic_dielectric_constant": 4.141, "hse06_gap_between_levels_at_gamma_ev": 3.028, "failures": [], "structure_from_the_learned_potential": {"cubic_cell_side_angstrom": 10.757, "positions_angstrom": {"Ga": [[9.993, 0.146, 5.446], [7.249, 10.069, 4.596], [5.057, 0.276, 2.418], [9.386, 4.571, 5.291], [2.706, 0.17, 6.326], [0.717, 2.622, 6.95], [9.248, 7.459, 3.798], [7.892, 7.449, 6.532], [7.131, 2.511, 3.988], [3.309, 6.427, 2.877]], "Hf": [[3.276, 8.081, 8.069], [9.79, 3.206, 9.876], [0.349, 0.125, 8.899], [1.377, 1.218, 3.759], [4.435, 2.722, 6.81], [6.839, 4.927, 8.986], [2.024, 5.439, 6.263]], "O": [[0.216, 4.47, 6.275], [4.118, 1.964, 8.621], [8.313, 2.962, 2.575], [9.232, 7.436, 7.74], [0.088, 7.267, 10.511], [3.477, 1.797, 0.227], [1.46, 7.467, 5.944], [1.181, 10.036, 10.592], [6.303, 0.588, 0.849], [0.266, 1.828, 5.388], [5.455, 9.961, 3.921], [3.235, 4.63, 10.357], [6.905, 6.081, 7.233], [4.009, 4.664, 2.484], [8.956, 1.64, 0.204], [0.682, 1.445, 1.858], [5.341, 4.303, 7.635], [5.871, 3.536, 10.352], [8.233, 0.248, 5.97], [7.672, 0.741, 3.441], [3.28, 8.068, 3.804], [1.803, 1.04, 7.627], [1.946, 3.205, 3.517], [3.675, 4.409, 5.518], [5.481, 2.052, 2.977], [3.062, 7.544, 10.115], [4.814, 9.015, 8.947], [1.67, 10.282, 4.964], [6.726, 8.629, 0.664], [8.598, 6.314, 5.16], [1.939, 5.808, 4.114], [5.84, 3.742, 4.753], [3.215, 0.918, 2.818], [8.316, 3.077, 5.529], [4.177, 6.907, 6.473], [10.269, 0.252, 3.658], [9.394, 9.969, 9.419], [5.637, 6.745, 4.228], [7.754, 8.574, 3.533], [6.691, 8.747, 5.98], [0.088, 7.548, 2.828], [10.11, 8.701, 5.069], [1.532, 9.083, 8.217], [1.448, 9.583, 2.318], [10.473, 10.271, 7.055], [3.334, 1.721, 5.339], [2.088, 6.304, 8.116], [4.088, 9.937, 1.087], [10.473, 4.075, 1.142], [6.036, 1.674, 6.573], [8.433, 4.743, 10.42], [8.077, 3.394, 8.451], [0.855, 1.872, 9.955], [4.715, 7.048, 1.659], [5.708, 6.233, 10.079], [6.614, 5.223, 1.905], [0.717, 4.367, 9.5], [1.955, 6.04, 1.521], [9.209, 9.936, 1.365], [2.321, 3.548, 7.486], [8.62, 6.724, 2.096], [9.998, 1.955, 8.033], [3.813, 9.519, 6.531], [6.984, 0.781, 9.054], [9.932, 4.84, 3.55]], "Sn": [[4.814, 8.327, 0.015], [0.033, 8.32, 7.072], [6.699, 7.288, 2.344], [5.522, 5.436, 5.865], [3.988, 3.11, 3.768], [4.951, 4.967, 0.717], [4.808, 8.443, 5.138], [0.085, 8.729, 1.047], [1.654, 6.068, 10.177], [2.331, 0.305, 1.072], [0.935, 4.725, 2.661], [2.448, 2.977, 9.5], [7.882, 10.396, 10.581], [5.413, 1.596, 10.109], [1.323, 8.497, 4.108], [7.898, 1.792, 7.25], [8.626, 4.752, 1.705], [9.316, 1.154, 2.147]]}}, "structure_relaxed_by_dft": {"cubic_cell_side_angstrom": 10.739, "positions_angstrom": {"Ga": [[9.975, 0.162, 5.444], [7.239, 10.045, 4.593], [5.046, 0.272, 2.409], [9.37, 4.546, 5.282], [2.709, 0.174, 6.331], [0.717, 2.632, 6.948], [9.237, 7.411, 3.79], [7.89, 7.442, 6.524], [7.122, 2.507, 3.984], [3.309, 6.42, 2.87]], "Hf": [[3.264, 8.071, 8.046], [9.773, 3.195, 9.861], [0.35, 0.119, 8.89], [1.377, 1.208, 3.758], [4.416, 2.73, 6.806], [6.847, 4.935, 8.975], [2.034, 5.443, 6.245]], "O": [[0.22, 4.479, 6.27], [4.112, 1.948, 8.606], [8.312, 2.96, 2.575], [9.235, 7.383, 7.743], [0.079, 7.258, 10.49], [3.474, 1.816, 0.245], [1.495, 7.476, 5.949], [1.168, 10.014, 10.587], [6.305, 0.59, 0.855], [0.264, 1.845, 5.372], [5.443, 9.937, 3.908], [3.235, 4.623, 10.332], [6.885, 6.085, 7.236], [3.998, 4.651, 2.476], [8.934, 1.631, 0.193], [0.664, 1.452, 1.863], [5.345, 4.292, 7.622], [5.867, 3.526, 10.327], [8.214, 0.231, 5.982], [7.662, 0.736, 3.441], [3.275, 8.061, 3.799], [1.8, 1.059, 7.628], [1.94, 3.197, 3.492], [3.675, 4.401, 5.498], [5.474, 2.054, 2.968], [3.068, 7.519, 10.085], [4.792, 9.03, 8.929], [1.655, 10.267, 4.973], [6.726, 8.62, 0.649], [8.547, 6.276, 5.151], [1.926, 5.804, 4.112], [5.852, 3.765, 4.723], [3.213, 0.918, 2.819], [8.306, 3.048, 5.523], [4.156, 6.879, 6.458], [10.254, 0.233, 3.653], [9.368, 9.934, 9.388], [5.619, 6.73, 4.212], [7.751, 8.556, 3.521], [6.673, 8.727, 5.974], [0.099, 7.521, 2.816], [10.089, 8.644, 5.076], [1.537, 9.093, 8.221], [1.448, 9.579, 2.331], [10.47, 10.247, 7.044], [3.318, 1.726, 5.331], [2.05, 6.319, 8.103], [4.078, 9.929, 1.065], [10.457, 4.059, 1.133], [6.015, 1.665, 6.527], [8.425, 4.748, 10.4], [8.059, 3.383, 8.442], [0.866, 1.856, 9.961], [4.712, 7.053, 1.655], [5.707, 6.233, 10.069], [6.601, 5.21, 1.907], [0.714, 4.353, 9.478], [1.954, 6.027, 1.508], [9.189, 9.917, 1.358], [2.337, 3.565, 7.474], [8.61, 6.722, 2.059], [9.983, 1.946, 8.041], [3.809, 9.493, 6.519], [6.959, 0.774, 9.029], [9.908, 4.866, 3.538]], "Sn": [[4.812, 8.317, 0.006], [0.046, 8.296, 7.078], [6.688, 7.28, 2.338], [5.527, 5.43, 5.848], [3.982, 3.103, 3.759], [4.944, 4.957, 0.713], [4.796, 8.428, 5.125], [0.077, 8.709, 1.057], [1.644, 6.058, 10.151], [2.319, 0.316, 1.071], [0.93, 4.721, 2.649], [2.446, 2.97, 9.488], [7.863, 10.363, 10.554], [5.404, 1.587, 10.101], [1.321, 8.481, 4.108], [7.861, 1.778, 7.243], [8.608, 4.747, 1.696], [9.298, 1.147, 2.144]]}}, "run_times": ["r²SCAN response to a field in our DFT code, 4 runs (100 to 102 atoms): 32 to 34 s each on one H100."]}